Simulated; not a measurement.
{"formula": "La2Ru2Si", "space_group": "C2/c", "property": "relaxed structure and formation energy", "method": {"name": "r²SCAN", "program": "dft", "known_error": "On alloys and other crystals with few anions or none in our tests, it missed measured formation enthalpies by 0.05 eV per atom and volumes by 1.5% on average. Its competing phases and elements may have used any of our builds. Put on one zero, their energies agreed within 0.13 meV per atom in nine of ten, but about one magnetic run in fifty ended in another state."}, "notes": ["A learned potential took the relaxation's first steps, and DFT finished it. No distortion of lower symmetry was looked for, except any that an order of spins or orbitals brings, so the crystal may be unstable against one.", "The hull is built from a list of measured and predicted phases of these elements, in the same method. Most of those were relaxed by a learned potential and then loosely by DFT, which in a few left the potential's cell as it was.", "In our tests the cohesive energies of 22 transition metals missed by 0.4 eV per atom on average, and a compound carries its elements' errors in proportion.", "The states at the Fermi level are averaged over about 0.1 eV.", "The formation energy is relative to double hcp La, hcp Ru and diamond Si.", "Our list of phases has no other structure of this formula, so none was compared."], "values": {"formation_energy_eV_per_atom": -0.535, "energy_above_hull_meV_per_atom": 82, "cohesive_energy_eV_per_atom": 5.56, "band_gap_eV": 0.0, "states_at_fermi_level_per_eV_per_atom": 0.6, "unenhanced_sommerfeld_coefficient_mJ_per_K2_per_mol_of_atoms": 1.42, "density_g_per_cm3": 7.81, "volume_Å3_per_atom": 21.61, "magnetic_order": "none", "dimensions_of_bonding": 3, "is_polar": false, "nearest_neighbours_Å": {"Ru–Si": 2.46, "La–Ru": 2.67}, "neighbours": {"La": "6 Ru at 2.67 to 3.51 Å, 3 Si (1 at 3.20, 1 at 3.37 and 1 at 3.38 Å) and 5 La at 3.59 to 3.81 Å [1 more Si at 3.90 Å]", "Ru": "2 Si at 2.46 and 2.47 Å, 6 La at 2.67 to 3.51 Å and 2 Ru at 2.96 and 3.00 Å", "Si": "4 Ru (2 at 2.46 and 2 at 2.47 Å) and 6 La (2 at 3.20, 2 at 3.37 and 2 at 3.38 Å) [2 more La at 3.90 Å]"}, "shortest_distances_of_other_pairs_Å": {"Si–Si": 3.91}, "lowest_mixture_of_other_formulas": [{"formula": "LaRu2Si2", "space_group": "I4/mmm", "share_of_atoms": 0.5, "formation_energy_eV_per_atom": -0.944, "structure_is_from": "the Materials Project"}, {"formula": "La2Ru", "space_group": "Pnma", "share_of_atoms": 0.3, "formation_energy_eV_per_atom": -0.319, "structure_is_from": "OQMD"}, {"formula": "LaRu", "space_group": "P6_3/mmc", "share_of_atoms": 0.2, "formation_energy_eV_per_atom": -0.244, "structure_is_from": "OQMD"}], "energy_above_that_mixture_meV_per_atom": 82}, "structure": {"cell": {"a": 10.092, "b": 5.995, "c": 7.612, "beta": 110.16}, "sites": [["La", "8f", 0.1508, 0.1446, 0.1556], ["Ru", "8f", 0.1256, 0.3522, 0.5295], ["Si", "4e", 0, 0.5753, 0.25]], "relaxed_in": "r²SCAN", "before_relaxation": {"source": "a calculated one from the Alexandria database", "space_group": "C2/c", "cell": {"a": 10.483, "b": 5.627, "c": 7.576, "beta": 104.75}, "sites": [["La", "8f", 0.1461, 0.1401, 0.1423], ["Ru", "8f", 0.1269, 0.3612, 0.5204], ["Si", "4e", 0, 0.5873, 0.25]]}}, "notes_on_the_results": {"notes": ["No lower state came from starting with parallel or opposed spins."]}, "run_times": {"relaxation_and_ground_state": ["The learned potential PET-MAD, first guess at the structure, which DFT may not use (10 atoms): 11 s on 4 vCPUs (AMD EPYC).", "r²SCAN single point, 2 runs (10 atoms): 14 s (144 k-points, light settings) and 16 s (48 k-points, spin-polarised) on 4 vCPUs (AMD EPYC).", "r²SCAN single point, 9 runs: from 8 s to 17 s (both of those: 10 atoms, 144 k-points, spin-polarised, light settings) on 16 vCPUs (AMD EPYC), summing to 1.8 min.", "r²SCAN relaxation, 2 runs (10 atoms): 11 s (192 k-points, 3 steps) and 33 s (200 k-points, 14 steps) on 16 vCPUs (AMD EPYC).", "r²SCAN single point with band energies (10 atoms, 200 k-points, bands at 298 k-points): 24 s on 16 vCPUs (AMD EPYC).", "Together these used 50 vCPU-minutes."]}}